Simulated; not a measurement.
{"formula": "CuZn2InS4", "space_group": "I-42m", "property": "dielectric response", "method": {"name": "r²SCAN perturbation theory, at 0 K", "program": "dft", "known_error": "In our tests against measurements, in r²SCAN, electronic permittivities over 5, in transition metals' compounds, were typically 16% too high (12 crystals), and static ones under 20 in those compounds were 13% off (10, mostly measured at room temperature)."}, "notes": ["In our tests on crystals that have gaps under 1.5 eV and no Pb or Bi, the electronic permittivity was up to 40% off.", "Our six compounds of Cu had electronic permittivities 15 to 38% too high.", "The indices and the reflectance, at normal incidence, hold well below the gap and above the vibrations, and the polarisability is by Clausius and Mossotti's relation. A single permittivity is a mean over directions, and the single index and the reflectance follow from the mean electronic permittivity. The principal indices are listed lowest first, and the birefringence is their spread.", "Tensors have x along a and y in the plane of a and b, and a Born tensor is that of the atom at its site's listed position, with a row for each direction of the field.", "The listed frequencies are harmonic, at Γ and transverse, with each degenerate set given once. Stability away from Γ wasn't calculated.", "The static permittivity is for a cell that keeps its shape, so it leaves out any part from a piezoelectric strain.", "The remaining notes are on the crystal's structure and ground state.", "r²SCAN puts Cu's and Ag's filled d levels too high, so such a compound's gap is typically 0.6 to 1.1 eV too narrow, and can close."], "values": {"static_permittivity": 9.58, "electronic_permittivity": 6.59, "ionic_permittivity": 2.99, "refractive_index": 2.57, "principal_refractive_indices": [2.548, 2.576, 2.576], "birefringence": 0.028, "reflectance_below_the_gap": 0.193, "electronic_polarisability_Å3_per_formula_unit": 25.3, "static_permittivity_tensor": [[9.47, 0, 0], [0, 9.47, 0], [0, 0, 9.78]], "electronic_permittivity_tensor": [[6.63, 0, 0], [0, 6.63, 0], [0, 0, 6.49]], "born_charges_e": [{"site": "Cu", "mean": 0.72, "tensor": [[0.7, 0, 0], [0, 0.7, 0], [0, 0, 0.76]]}, {"site": "Zn", "mean": 2.04, "tensor": [[2.02, -0.16, 0], [0.16, 2.02, 0], [0, 0, 2.06]]}, {"site": "In", "mean": 2.87, "tensor": [[2.86, 0, 0], [0, 2.86, 0], [0, 0, 2.9]]}, {"site": "S", "mean": -1.92, "tensor": [[-1.9, 0.16, 0.38], [0.16, -1.9, 0.38], [0.27, 0.27, -1.95]]}], "infrared_active_frequencies_cm-1": [83, 91, 100, 165, 178, 257, 262, 294, 318, 337], "permittivity_that_each_adds": [0.01, 0.11, 0.01, 0.02, 0.02, 0.86, 1.51, 0.22, 0.13, 0.11], "other_optical_frequencies_cm-1": [101, 292, 294, 320, 326], "highest_polar_longitudinal_frequency_cm-1": 352}, "structure": {"cell": {"a": 5.453, "c": 10.956}, "sites": [["Cu", "2a", 0, 0, 0], ["Zn", "4d", 0, 0.5, 0.25], ["In", "2b", 0, 0, 0.5], ["S", "8i", 0.2362, 0.2362, 0.1286]], "relaxed_in": "r²SCAN", "starting_structure": "a calculated one from the Materials Project"}, "ground_state": {"method": "r²SCAN", "program": "dft", "energy_above_hull_meV_per_atom": 5, "magnetic_order": "none"}, "notes_on_the_results": {"notes": ["Of the 2.99 that the ions add to the mean permittivity, 1.51 comes from the vibration at 262 cm⁻¹ (kinetic energy 70% S and 20% Zn) and 0.86 from that at 257 cm⁻¹ (65% S and 30% Zn). The lowest vibration that adds 0.1 or more is at 91 cm⁻¹ (53% Cu, 37% In and 10% S), and adds 0.11. The polar vibrations' mean frequency, weighted by what each adds and taken over inverse squares, is 233 cm⁻¹.", "The lowest optical vibration's kinetic energy is 43% Zn, 30% Cu, 15% S and 12% In, and the highest one's 89% S and 10% In."]}, "run_times": {"this_property": ["r²SCAN DFPT Γ-point phonons, permittivity and Born charges with their ground state (8 atoms, 147 k-points, 1,560-point k-mesh for the field's response in a reduced basis): 4.8 min on 16 vCPUs (AMD EPYC)."]}}